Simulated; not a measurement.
{"formula": "Sb2Se3", "space_group": "Pnma", "property": "a dopant's or impurity's charge states, levels and formation energy", "of": {"defect": "Si on Se's site", "site": ["Se", "4c", 0.3721, 0.25, 0.5542]}, "series": ["Guests on Se's site in Sb2Se3 (Pnma)", "Si on Se's site in different crystals"], "results": {"r²SCAN+rVV10": {"method": {"name": "r²SCAN+rVV10 supercell at one k-point, searched from several starting structures in PBEsol, corrected for its size, and set against HSE06's band edges, with the energies of the states that are stable or nearly so from a larger supercell of 120 atoms at four k-points", "program": "VASP 6.6.1 for the supercells and the alignment of the band edges, and our DFT code for the host's permittivities, gap in HSE06 and competing phases, with our own scripts for the search, the relaxations and the size correction", "known_error": "As it's run here, against 16 measured levels of s and p elements on a site (12 in Si or Ge), this method was 0.09 eV off on average, or 7% of the gap (34% at worst), where guessing mid-gap is 31% off. That passed our mark. It gave no value for 2 more. The tests of the method as it's run here weren't blind: the calculation, and our rules for which values count, were refined after results on those cases had been seen, though nothing was fitted to them. Formation energies were checked only for 8 interstitial 3d metals in Si, and were 0.43 eV (16%) from measured ones on average, and mostly too low.", "formation_energies": "They are VASP's, all lowered by 0.01 eV, which is our DFT code's difference from it on single points at a charge of 0, each with its own elements. That is because VASP's PAW files here are lighter."}, "values": {"host_band_gap_in_HSE06_eV": 1.41, "stable_charges": [4, 2, 0, -2], "further_charges_may_be_stable": true, "transition_levels": [{"charges": "+4/+2", "above_valence_band_eV": 0.5, "below_conduction_band_eV": 0.92}, {"charges": "+2/0", "above_valence_band_eV": 0.69, "below_conduction_band_eV": 0.72}, {"charges": "0/-2", "above_valence_band_eV": 0.98}], "formation_energy_with_fermi_level_at_valence_band_top_eV": {"+4": -0.33, "+3": 0.52, "+2": 0.66, "+1": 1.7, "0": 2.03, "-1": 3.28, "-2": 4.0}, "formation_energy_with_fermi_level_in_mid_gap_eV": 2.03, "growth_for_these_energies": {"favours_the_defect": "most", "chemical_potentials_from_elements_at_0_K_eV": {"Si": -0.54, "Se": -0.48}, "in_equilibrium_with": ["elemental Sb", "solid SiSe₂ (structure by analogy)"]}}, "bader_charges": {"method": "Bader's partition of r²SCAN+rVV10's density in our DFT code, on VASP's structures and spins, in units of e. They are usually much smaller than formal charges.", "by_the_cell's_charge": {"+4": {"guest": 1.47, "atom_that_it_replaces": -0.68, "nearest_neighbours": [{"element": "Sb", "count": 1, "mean_charge": 0.8, "in_the_perfect_crystal": 1.01}, {"element": "Se", "count": 3, "mean_charge": -0.83, "in_the_perfect_crystal": -0.67}]}, "+2": {"guest": 0.82, "atom_that_it_replaces": -0.68, "nearest_neighbours": [{"element": "Sb", "count": 2, "mean_charge": 0.76, "in_the_perfect_crystal": 1.01}, {"element": "Se", "count": 2, "mean_charge": -0.82, "in_the_perfect_crystal": -0.66}]}, "0": {"guest": 0.27, "atom_that_it_replaces": -0.68, "nearest_neighbours": [{"element": "Sb", "count": 2, "in_the_perfect_crystal": 1.01}, {"element": "Se", "count": 1, "mean_charge": -0.8, "in_the_perfect_crystal": -0.64}]}, "−2": {"guest": -0.21, "atom_that_it_replaces": -0.68, "nearest_neighbours": [{"element": "Sb", "count": 4, "mean_charge": 0.73, "in_the_perfect_crystal": 1.01}]}}}, "second_code": {"method": "Our DFT code repeated the stable states in r²SCAN+rVV10 as single points on VASP's structures and spins, with its own PAW files and its own energies of the elements. It then searched each for a lower electronic state, with the spin free and the atoms held. The structures, the band edges, any change in a larger supercell and any hydrogen-like estimate are taken from the first calculation, so those aren't checked.", "levels_above_valence_band": {"(+4/+2)": {"VASP_eV": 0.5, "dft_eV": 0.51, "difference_as_percent_of_the_gap": 0.7}, "(+2/0)": {"VASP_eV": 0.69, "dft_eV": 0.69, "difference_as_percent_of_the_gap": 0.4}, "(0/−2)": {"VASP_eV": 0.98, "dft_eV": 0.99, "difference_as_percent_of_the_gap": 0.6}}, "formation_energy_from_the_elements_in_mid_gap": {"VASP_eV": 1.98, "dft_eV": 1.97, "difference_as_percent": -0.6}, "search_by_charge": {"+4": "It found no state more than 0.05 eV lower.", "+2": "It found no state more than 0.05 eV lower.", "0": "It found no state more than 0.05 eV lower.", "−2": "It found no state more than 0.05 eV lower."}}}, "HSE06": {"method": {"name": "HSE06 supercell at one k-point, with the atoms relaxed from where r²SCAN+rVV10 left them after a search in PBEsol, and corrected for its size, with r²SCAN+rVV10's changes of energy in a larger supercell of 120 atoms at four k-points", "program": "Our DFT code, after the semilocal runs in VASP 6.6.1, with our own scripts for the search, the relaxations and the size correction", "known_error": "As it's run here, against 18 measured levels of s and p elements on a site (13 in Si or Ge), this method was 0.08 eV off on average, or 9% of the gap (36% at worst), and mostly too high, where guessing mid-gap is 32% off. That passed our mark. The tests of the method as it's run here weren't blind: the calculation, and our rules for which values count, were refined after results on those cases had been seen, though nothing was fitted to them."}, "values": {"host_band_gap_eV": 1.44, "stable_charges": [4, 2, 0, -2], "further_charges_may_be_stable": true, "transition_levels": [{"charges": "+4/+2", "above_valence_band_eV": 0.59, "below_conduction_band_eV": 0.85}, {"charges": "+2/0", "above_valence_band_eV": 0.76, "below_conduction_band_eV": 0.68}, {"charges": "0/-2", "above_valence_band_eV": 1.03, "below_conduction_band_eV": 0.41}]}}, "DD-RSH-CAM": {"method": {"name": "DD-RSH-CAM supercell at one k-point, with the atoms relaxed from where r²SCAN+rVV10 left them after a search in PBEsol, and corrected for its size, with r²SCAN+rVV10's changes of energy in a larger supercell of 120 atoms at four k-points", "program": "Our DFT code, after the semilocal runs in VASP 6.6.1, with our own scripts for the search, the relaxations and the size correction", "known_error": "As it's run here, against 16 measured levels of s and p elements on a site (13 in Si or Ge), this method was 0.10 eV off on average, or 10% of the gap (42% at worst), and mostly too high, where guessing mid-gap is 31% off. That passed our mark. It gave no value for 2 more. The tests of the method as it's run here weren't blind: the calculation, and our rules for which values count, were refined after results on those cases had been seen, though nothing was fitted to them."}, "values": {"host_band_gap_eV": 1.37, "stable_charges": [4, 2, 0, -2], "further_charges_may_be_stable": true, "transition_levels": [{"charges": "+4/+2", "below_conduction_band_eV": 0.82}, {"charges": "+2/0", "above_valence_band_eV": 0.71, "below_conduction_band_eV": 0.66}, {"charges": "0/-2", "above_valence_band_eV": 1.0, "below_conduction_band_eV": 0.37}]}}}, "formation_energy_from_the_elements_in_mid_gap": {"about": "The guest comes from its element at 0 K, and any atom that it replaces returns to its own, so no compound limits their chemical potentials. The Fermi level is in the middle of HSE06's gap, and each method has its own lowest charge there. The elements have r²SCAN's structures and magnetic orders in each method, but for weak moments and moves worth under 0.05 eV, and any change that r²SCAN found in a larger supercell is added in each. Unless it's noted otherwise, the r²SCAN and rev-vdW-DF2 values are VASP's, shifted by our DFT code's difference from it on single points in r²SCAN. The HSE06 value comes from the same code and supercells as its levels, with no dispersion forces. The rev-vdW-DF2 value comes from single points in VASP on r²SCAN's structures and spins, at each charge within 0.5 eV of the lowest in r²SCAN. HSE06's and rev-vdW-DF2's formation energies haven't been checked against measurements. The charge in mid-gap is 0 in r²SCAN+rVV10, +2 in HSE06, +2 in rev-vdW-DF2.", "r²SCAN+rVV10": {"program": "VASP, shifted towards our DFT code", "charge": 0, "energy_eV": 1.97}, "HSE06": {"program": "our DFT code", "charge": 2, "energy_eV": 1.8, "by_charge_with_fermi_level_at_valence_band_top_eV": {"+4": -0.83, "+2": 0.36, "0": 1.89, "−2": 3.96}}, "rev-vdW-DF2": {"program": "VASP, shifted towards our DFT code", "charge": 2, "energy_eV": 1.78}, "agreement": {"on_the_sign": "they agree", "spread_eV": 0.19, "spread_as_percent_of_the_mean_size": 10}}, "explaining_quantities": {"about": "These are for the first supercell, and the charges that came out stable, except those whose energy is only an estimate. Each functional relaxes from the last one's structure, and stops once it's predicted to gain under 8 meV more (16 in r²SCAN, after its first step), so distances may be a few hundredths of an Å off its own minimum, or still the last one's. One k-point can split bonds that should be equal, by as much as 6% for a soft centre in a narrow gap, and so a splitting of that size doesn't show a real distortion. A guest's move off its site may be false too. Orbitals are Kohn–Sham ones at the supercell's one k-point, which misses the band edges, and count from that functional's own valence-band top with no correction for the cell's charge, so they aren't transition levels. The nearest atoms needn't all be bonded.", "host_band_edges_on_r²SCAN+rVV10's_structure_with_the_mean_potentials_aligned": {"r²SCAN+rVV10": {"valence_band_top_eV": 0.0, "conduction_band_bottom_eV": 1.09}, "HSE06": {"valence_band_top_eV": -0.21, "conduction_band_bottom_eV": 1.21}}, "host_static_permittivity_in_r²SCAN_principal_values": [12.8, 101.4, 108.6], "r²SCAN+rVV10": {"moments_and_shares": "within VASP's atomic spheres", "nearest_atoms_of_the_replaced_atom_Å": {"Sb": [2.68, 2.69, 3.23]}, "by_charge": {"+4": {"nearest_atoms_Å": {"Se": [2.28, 2.29, 2.41], "Sb": [2.61]}, "guest_off_its_site_Å": 1.32, "largest_move_of_a_host_atom_Å": 1.65, "the_cell's_moment_μB": 0, "highest_filled_orbital": {"eV": 0.06, "percent_on_the_guest": 0}, "lowest_empty_orbital": {"eV": 1.31, "percent_on_the_guest": 0}}, "+2": {"nearest_atoms_Å": {"Se": [2.33, 2.41], "Sb": [2.6, 2.74]}, "guest_off_its_site_Å": 0.66, "largest_move_of_a_host_atom_Å": 1.3, "the_cell's_moment_μB": 0, "highest_filled_orbital": {"eV": 0.08, "percent_on_the_guest": 4}, "lowest_empty_orbital": {"eV": 1.29, "percent_on_the_guest": 0}}, "0": {"nearest_atoms_Å": {"Se": [2.42], "Sb": [2.61, 2.77]}, "guest_off_its_site_Å": 0.83, "largest_move_of_a_host_atom_Å": 0.53, "the_cell's_moment_μB": 0, "highest_filled_orbital": {"eV": 0.21, "percent_on_the_guest": 14}, "lowest_empty_orbital": {"eV": 1.33, "percent_on_the_guest": 0}}, "-2": {"nearest_atoms_Å": {"Sb": [2.65, 2.66, 2.71, 3.18]}, "guest_off_its_site_Å": 0.21, "largest_move_of_a_host_atom_Å": 0.53, "the_cell's_moment_μB": 0, "highest_filled_orbital": {"eV": 0.24, "percent_on_the_guest": 14}, "lowest_empty_orbital": {"eV": 1.32, "percent_on_the_guest": 0}}}}, "HSE06": {"moments_and_shares": "Hirshfeld's and Voronoi's, in our DFT code", "nearest_atoms_of_the_replaced_atom_Å": {"Sb": [2.66, 2.67, 3.27]}, "by_charge": {"+4": {"nearest_atoms_Å": {"Se": [2.26, 2.27, 2.4], "Sb": [2.58]}, "guest_off_its_site_Å": 1.3, "largest_move_of_a_host_atom_Å": 1.64, "the_cell's_moment_μB": 0, "highest_filled_orbital": {"eV": 0.12, "percent_on_the_guest": 1}, "lowest_empty_orbital": {"eV": 1.75, "percent_on_the_guest": 1}}, "+2": {"nearest_atoms_Å": {"Se": [2.3, 2.38], "Sb": [2.59, 2.72]}, "guest_off_its_site_Å": 0.65, "largest_move_of_a_host_atom_Å": 1.31, "the_cell's_moment_μB": 0, "highest_filled_orbital": {"eV": 0.13, "percent_on_the_guest": 5}, "lowest_empty_orbital": {"eV": 1.73, "percent_on_the_guest": 1}}, "0": {"nearest_atoms_Å": {"Se": [2.43], "Sb": [2.61, 2.76]}, "guest_off_its_site_Å": 0.79, "largest_move_of_a_host_atom_Å": 0.58, "the_cell's_moment_μB": 0, "highest_filled_orbital": {"eV": 0.26, "percent_on_the_guest": 21}, "lowest_empty_orbital": {"eV": 1.8, "percent_on_the_guest": 1}}, "-2": {"nearest_atoms_Å": {"Sb": [2.65, 2.65, 2.67, 3.19]}, "guest_off_its_site_Å": 0.21, "the_cell's_moment_μB": 0, "highest_filled_orbital": {"eV": 0.24, "percent_on_the_guest": 17}, "lowest_empty_orbital": {"eV": 1.77, "percent_on_the_guest": 2}}}}, "DD-RSH-CAM": {"moments_and_shares": "Hirshfeld's and Voronoi's, in our DFT code", "nearest_atoms_of_the_replaced_atom_Å": {"Sb": [2.67, 2.67, 3.26]}, "by_charge": {"+4": {"nearest_atoms_Å": {"Se": [2.27, 2.28, 2.4], "Sb": [2.6]}, "guest_off_its_site_Å": 1.31, "largest_move_of_a_host_atom_Å": 1.65, "the_cell's_moment_μB": 0, "highest_filled_orbital": {"eV": 0.1, "percent_on_the_guest": 1}, "lowest_empty_orbital": {"eV": 1.66, "percent_on_the_guest": 1}}, "+2": {"nearest_atoms_Å": {"Se": [2.31, 2.4], "Sb": [2.59, 2.74]}, "guest_off_its_site_Å": 0.65, "largest_move_of_a_host_atom_Å": 1.3, "the_cell's_moment_μB": 0, "highest_filled_orbital": {"eV": 0.12, "percent_on_the_guest": 6}, "lowest_empty_orbital": {"eV": 1.64, "percent_on_the_guest": 1}}, "0": {"nearest_atoms_Å": {"Se": [2.43], "Sb": [2.61, 2.77]}, "guest_off_its_site_Å": 0.81, "largest_move_of_a_host_atom_Å": 0.57, "the_cell's_moment_μB": 0, "highest_filled_orbital": {"eV": 0.25, "percent_on_the_guest": 20}, "lowest_empty_orbital": {"eV": 1.7, "percent_on_the_guest": 1}}, "-2": {"nearest_atoms_Å": {"Sb": [2.66, 2.66, 2.69, 3.18]}, "guest_off_its_site_Å": 0.22, "largest_move_of_a_host_atom_Å": 0.6, "the_cell's_moment_μB": 0, "highest_filled_orbital": {"eV": 0.25, "percent_on_the_guest": 19}, "lowest_empty_orbital": {"eV": 1.68, "percent_on_the_guest": 1}}}}}, "structure": {"host": {"relaxed_in": "r²SCAN+rVV10", "relaxed_by": "our DFT code", "cell": {"a": 12.011, "b": 3.989, "c": 11.609}, "sites": [["Sb", "4c", 0.0304, 0.25, 0.171], ["Sb", "4c", 0.3552, 0.25, 0.9615], ["Se", "4c", 0.0531, 0.25, 0.6286], ["Se", "4c", 0.2104, 0.25, 0.3061], ["Se", "4c", 0.3721, 0.25, 0.5542]], "starting_structure": "a measured one from the Crystallography Open Database"}, "defect_in_r²SCAN+rVV10": {"supercell_vectors_Å": [[0.0, 0.0, -11.609], [0.0, -11.966, 0.0], [-12.011, 0.0, 0.0]], "the_16_nearest_atoms_from_the_guest_by_charge_Å": {"+4": [["Se", -1.78, -0.22, -1.41], ["Se", 1.26, -1.9, -0.23], ["Se", 1.78, 1.27, -1.0], ["Sb", 0.28, 1.47, 2.14], ["Sb", 0.74, -0.65, -2.86], ["Se", -1.06, 3.24, 0.45], ["Sb", 0.37, -3.04, 2.2], ["Sb", 0.6, 3.39, -2.08], ["Sb", -3.82, 1.62, -0.33], ["Se", -2.04, 1.38, 3.36], ["Se", 1.15, -0.62, 4.04], ["Se", -2.03, -2.59, 3.25], ["Se", 3.92, 1.43, 2.04], ["Sb", -3.81, -2.75, -0.37], ["Se", -0.12, 1.34, -4.52], ["Sb", 4.74, -0.59, 0.22]], "+2": [["Se", -1.54, 0.24, -1.73], ["Se", 1.97, -1.08, -0.87], ["Sb", 0.4, -1.86, 1.78], ["Sb", 0.88, 2.27, 1.26], ["Sb", 1.37, 0.66, -2.87], ["Se", 2.6, 2.48, -1.08], ["Sb", -3.24, -1.84, -0.6], ["Se", -0.62, -3.76, 0.24], ["Se", -1.71, -1.64, 3.28], ["Se", -1.43, 2.33, 2.99], ["Sb", -3.23, 2.46, -0.51], ["Se", 1.68, 0.37, 3.87], ["Se", -0.5, 4.29, 0.18], ["Sb", 1.21, -3.56, -2.52], ["Se", -4.38, 0.27, 1.25], ["Se", 0.38, -1.51, -4.66]], "0": [["Se", -0.6, -1.15, 2.05], ["Sb", 1.89, -1.75, 0.38], ["Sb", 1.53, 2.17, 0.78], ["Sb", -2.21, -1.45, -1.55], ["Se", -3.38, 0.47, 0.25], ["Se", -0.57, 2.47, 2.43], ["Sb", -2.25, 2.44, -1.59], ["Se", -1.44, 0.44, -3.38], ["Se", 0.44, -3.76, -0.55], ["Sb", 0.23, 0.42, 4.1], ["Sb", 2.29, 0.43, -3.41], ["Se", 2.66, 0.43, 3.18], ["Se", 3.48, -1.58, -1.84], ["Se", 0.41, 4.29, -0.53], ["Se", 3.36, 2.34, -1.77], ["Se", -3.36, -3.53, 0.36]], "-2": [["Sb", 1.2, -1.95, 1.34], ["Sb", 1.23, 1.91, 1.38], ["Sb", 1.72, 0.04, -2.09], ["Sb", -2.43, 1.84, -0.91], ["Sb", -2.49, -1.98, -0.95], ["Se", -1.87, -0.04, -2.82], ["Se", -3.6, -0.03, 0.9], ["Se", -0.88, -1.99, 3.07], ["Se", -0.87, 1.98, 3.09], ["Se", 3.2, -1.94, -1.1], ["Se", 3.21, 2.03, -1.08], ["Se", 0.11, 3.98, 0.11], ["Se", 0.11, -4.05, 0.09], ["Se", 2.34, -0.01, 3.84], ["Sb", -0.03, -0.03, 4.87], ["Se", -1.77, 3.95, -2.79]]}}}, "notes": {"on all the methods": ["Charges from +4 to −2 were calculated, in a supercell of 60 atoms whose images lie 11.6 Å apart. There, at one mean-value k-point, away from Γ, VASP relaxed 199 defect structures with PBEsol, and then, with r²SCAN+rVV10, the best at each charge that the defect held. A relaxation stops, often at its first step in the second functional, once it is predicted to gain under 4 meV more in the first or 8 meV in the second (16 after its first step), and that gain is counted. One that runs out of steps may have up to 50 meV left. The size correction (after Kumagai and Oba) uses a static permittivity of 13 to 109 by axis. Of the structures in PBEsol, 68 began from random distortions on the reported site, at charges of +4, +3, +2, +1, 0, −1 and −2, and four of these came to no usable end. Where PBEsol left other forms near the best there, the lowest few were relaxed in r²SCAN+rVV10 too. Last, 15 in PBEsol began from the best structure of a nearby charge. That stage found no clearly lower state that is counted. Since the first supercell's size can decide between close structures, one more of them, at a charge of +2, was relaxed in r²SCAN+rVV10 in a larger one too. No clearly lower state came of that. Each of three sites of Se had its own search through the charges. The numbers here are for the site Se3, on which the defect costs least in r²SCAN+rVV10, to within 0.05 eV, at a charge of 0.", "At a charge of +2 at least one starting structure didn't settle, or moved atoms too far out for this cell, and is left out.", "The levels on the other sites are only for information, and are from r²SCAN+rVV10's energies in the first supercell, counted from HSE06's valence-band top. On Se1 it costs 0.08 eV less in mid-gap, and has (+4/+2) at 0.78 eV; (+2/−2) at 0.80 eV. On Se2 it costs 0.63 eV more in mid-gap, and has (+2/0) at 0.72 eV; (0/−2) at 0.73 eV.", "No charge more positive than +4 was calculated, though it may reach one, so a level may be missing, and the formation energy too high.", "Only the nearest neighbours are listed, so longer bonds may be left out.", "An element's sites are numbered in the order in which the structure lists them.", "Every value leaves out spin–orbit coupling, which in r²SCAN+rVV10 narrows the host's gap by 0.09 eV (8%).", "The host was relaxed with its symmetry kept. On a coarser k-mesh that both codes took, VASP's gap with the supercell's PAW files differs from our DFT code's in HSE06 by −0.030 eV (−2.1%), and in DD-RSH-CAM by −0.054 eV (−4.0%). The conduction-band bottom is set by our DFT code's gap, so depths below it from VASP's cells would change by as much against VASP's own.", "DD-RSH-CAM's share of exact exchange comes from the electronic permittivity in r²SCAN, and wasn't made self-consistent. Fitted to the screening in the random-phase approximation on r²SCAN's bands, its inverse range is 1.19 Å⁻¹.", "The search can still miss a lower structure. In 91 settled defects of a random sample, twelve further random starting structures at each charge that they held lowered the least energy at some Fermi level by over 0.1 eV in 11, in r²SCAN's first supercell. The median of those falls was 0.4 eV (17% of the gap), and the largest 1.9 eV. Counting unstable charges too, 27 of 424 states fell by over 0.1 eV. This record's values include no such further random structures.", "To scale any error here, 0.1 eV is 7.1% of this crystal's gap in HSE06. The tests and other runs of ours that the methods' notes cite mostly used earlier builds of the programs."], "on r²SCAN+rVV10": ["Aligned by the mean electrostatic potential, HSE06's valence-band top lies 0.21 eV below r²SCAN+rVV10's, and its conduction-band bottom 0.12 eV above r²SCAN+rVV10's, whose gap is 1.09 eV with the supercell's settings. Unless it is said below, a deep level stays put while those edges move, so its depth changes by that edge's shift.", "With r²SCAN+rVV10, VASP also relaxed the states that are stable or nearly so in a larger supercell, of 120 atoms whose images lie 16.7 Å apart, and corrected them likewise. That changed their energies by +0.31 eV at +4, +0.26 eV at +3, +0.15 eV at +2, −0.05 eV at +1, −0.07 eV at 0, −0.01 eV at −1 and +0.08 eV at −2. In that cell they and the perfect crystal were last relaxed with four k-points in place of one, which by itself changed their energies by up to 0.06 eV, except that a state with a trapped or a widely spread carrier kept one, and takes that change from a state without it. The results include those changes, while the structures and the relaxation that follows a capture are the first cell's. Any other charge takes the change of the nearest one that was repeated. Counting from the valence-band top, the first cell alone gave (+4/+2) at 0.58 eV; (+2/0) at 0.79 eV; (0/−2) at 0.91 eV. A still larger cell might move (+2/0) and the formation energy by up to as much again, either way.", "The level (+4/+2) takes more than one electron at once (negative U), and there the charge +3 lies 0.36 eV higher. The level (+2/0) takes more than one electron at once (negative U), and there the charge +1 lies 0.35 eV higher. The level (0/−2) takes more than one electron at once (negative U), and there the charge −1 lies 0.27 eV higher.", "At a charge of −2, it has 4 Sb at 2.65 to 3.18 Å, where Se had 3 Sb at 2.68 to 3.23 Å. At a charge of 0, it has 1 Se at 2.42 Å and 2 Sb at 2.61 to 2.77 Å, where Se had 3 Sb at 2.68 to 3.23 Å (of which 1 Sb is now 4.13 Å away), and lies 0.8 Å off the site. At a charge of +2, it has 2 Se at 2.33 to 2.41 Å and 3 Sb at 2.60 to 3.25 Å, where Se had 3 Sb at 2.68 to 3.23 Å, and lies 0.7 Å off the site, and one Se atom has moved 1.3 Å towards the defect's site. At a charge of +4, it has 3 Se at 2.28 to 2.41 Å and 2 Sb at 2.61 to 3.03 Å, where Se had 3 Sb at 2.68 to 3.23 Å (of which 1 Sb is now 3.77 Å away), and lies 1.3 Å off the site, and one Se atom has moved 1.7 Å towards the defect's site.", "At a charge of −2 the defect can capture a hole from the valence-band top, which frees 0.71 eV. The atoms then move, by 5.6 amu^½ Å in mass-weighted distance, and give 0.29 eV to phonons, so the emission peaks at 0.42 eV. Of that relaxation, 0.05 eV is the correction for the cell's size, mostly for the ions' polarisation beyond it. The motion and its forces are only those within the cell. By the forces that set off that motion, the phonons' mean energy is 12 meV, and so the Huang–Rhys factor is 24. That makes the band 0.14 eV wide at half its height in the cold, and 0.29 eV at 300 K. The two states' parabolas cross 0.16 eV up, which is the classical barrier to capture without light. Any error in HSE06's gap passes into these energies. This capture is at the level (−1/−2), 0.71 eV above the valence-band top and 0.70 eV below the conduction-band bottom. That isn't among the levels above, since the state at a charge of −1 misses being stable by 0.27 eV where it comes nearest. In that state, with one unpaired electron and 49% of the atoms' spin on one Si and one Se, it has 3 Sb at 2.67 to 3.01 Å, where Se had 3 Sb at 2.68 to 3.23 Å. Stiff modes rule the phonons' mean energy, so the Huang–Rhys factor is a lower bound. In our tests of an earlier version of this method in GaN, emission peaks were 0.15 to 0.9 eV too low, or 4 to 26% of its gap.", "With the Fermi level less than 0.08 eV above the valence-band top its energy is below zero, so it would form until it had pushed the Fermi level back.", "The chemical potentials rest on energies at 0 K in r²SCAN+rVV10, by our DFT code, of the elements, the host and any competing phases, each relaxed within its symmetry and searched for lower magnetic states in small cells. Those phases were picked from lists of known and predicted crystals by earlier calculations and learned potentials' estimates, so one may have been missed. Unmeasured cells that seem to be only the host with a little of the guest weren't counted."], "on HSE06": ["Our DFT code then relaxed the perfect cell and seven of the defect's structures in HSE06, on the same lattice but without dispersion forces. The perfect cell's atoms moved by up to 0.03 Å, which gained 0.14 eV, and the defect's structures were given the same moves beforehand. The valence-band top and the gap of 1.44 eV are HSE06's by our DFT code for the crystal's own cell, whose atoms were relaxed likewise, but on a k-mesh and with its symmetry kept. That widened the gap by 0.03 eV.", "At each structure's end our DFT code searched for a lower electronic state, with the net spin free. The atoms were held in that search, so it can miss a state that is lower only once they have moved. For the states that count it found none more than 0.03 eV lower.", "With r²SCAN+rVV10, VASP also relaxed the states that are stable or nearly so in a larger supercell, of 120 atoms whose images lie 16.7 Å apart, and corrected them likewise. That changed their energies by +0.31 eV at +4, +0.26 eV at +3, +0.15 eV at +2, −0.05 eV at +1, −0.07 eV at 0, −0.01 eV at −1 and +0.08 eV at −2. In that cell they and the perfect crystal were last relaxed with four k-points in place of one, which by itself changed their energies by up to 0.06 eV, except that a state with a trapped or a widely spread carrier kept one, and takes that change from a state without it. HSE06 wasn't run in that cell, and its energies at those charges are given the same changes. A still larger cell might move a level by up to as much again, either way. Any other charge takes the change of the nearest one that was repeated.", "As the Fermi level rises through the gap, the defect's charge goes from +4 to +2, then 0, then −2. (+4/+2) lies 0.59 eV above the valence-band top and 0.85 eV below the conduction-band bottom. It takes more than one electron at once (negative U), and there the charge +3 lies 0.29 eV higher. (+2/0) lies 0.76 eV above the valence-band top and 0.68 eV below the conduction-band bottom. It takes more than one electron at once (negative U), and there the charge +1 lies 0.24 eV higher. (0/−2) lies 1.03 eV above the valence-band top and 0.41 eV below the conduction-band bottom. It takes more than one electron at once (negative U), and there the charge −1 lies 0.37 eV higher.", "Counting from the valence-band top, the study from r²SCAN+rVV10's energies, in HSE06's gap of 1.41 eV on r²SCAN's structure, has (+4/+2) at 0.50 eV; (+2/0) at 0.69 eV; (0/−2) at 0.98 eV.", "At a charge of −2, it has 4 Sb at 2.65 to 3.19 Å, where Se had 2 Sb at 2.66 Å. At a charge of 0, it has 1 Se at 2.43 Å and 2 Sb at 2.61 to 2.76 Å, where Se had 2 Sb at 2.66 Å, and lies 0.8 Å off the site. At a charge of +2, it has 2 Se at 2.30 to 2.38 Å and 2 Sb at 2.59 to 2.72 Å, where Se had 2 Sb at 2.66 Å, and lies 0.7 Å off the site, and one Se atom has moved 1.3 Å towards the defect's site. At a charge of +4, it has 3 Se at 2.26 to 2.40 Å and 1 Sb at 2.58 Å, where Se had 2 Sb at 2.66 Å (of which 1 Sb is now 3.83 Å away), and lies 1.3 Å off the site, and 2 Se atoms have moved 1.3 to 1.6 Å towards the defect's site.", "The defect's own relaxation in HSE06 gained 0.07 eV at +4, 0.06 eV at +3, 0.08 eV at +2, 0.04 eV at +1, 0.03 eV at 0, 0.01 eV at −1 and 0.04 eV at −2.", "The following capture's numbers are only for information, and aren't settled, since one of its two states isn't counted as stable. At a charge of −1 the defect can capture an electron from the conduction-band bottom, which frees 0.77 eV. The atoms then move, by 6.5 amu^½ Å in mass-weighted distance, and give 0.63 eV to phonons, so the emission peaks at 0.14 eV. Of that relaxation, 0.14 eV is the correction for the cell's size, mostly for the ions' polarisation beyond it. The motion and its forces are only those within the cell. By the forces that set off that motion, the phonons' mean energy is 14 meV, and so the Huang–Rhys factor is 46. That makes the band 0.22 eV wide at half its height in the cold, and 0.43 eV at 300 K. The two states' parabolas cross 0.01 eV up, which is the classical barrier to capture without light. Any error in HSE06's gap passes into these energies. This capture is at the level (−1/−2), 0.67 eV above the valence-band top and 0.77 eV below the conduction-band bottom. That isn't among the levels above, since the state at a charge of −1 misses being stable by 0.37 eV where it comes nearest. In that state, with one unpaired electron and 40% of the atoms' spin on one Si, it has 3 Sb at 2.66 to 3.04 Å, where Se had 2 Sb at 2.66 Å."], "on DD-RSH-CAM": ["Our DFT code then relaxed the perfect cell and seven of the defect's structures in DD-RSH-CAM, on the same lattice but without dispersion forces. The perfect cell's atoms moved by up to 0.03 Å, which gained 0.07 eV, and the defect's structures were given the same moves beforehand. The valence-band top and the gap of 1.37 eV are DD-RSH-CAM's by our DFT code for the crystal's own cell, whose atoms were relaxed likewise, but on a k-mesh and with its symmetry kept. That widened the gap by 0.02 eV. DD-RSH-CAM's share of exact exchange falls from 100% at short range to 7% at long range, which is the inverse of the crystal's electronic permittivity, and is half way between at 0.4 Å.", "At each structure's end our DFT code searched for a lower electronic state, with the net spin free. The atoms were held in that search, so it can miss a state that is lower only once they have moved. For the states that count it found none more than 0.03 eV lower.", "With r²SCAN+rVV10, VASP also relaxed the states that are stable or nearly so in a larger supercell, of 120 atoms whose images lie 16.7 Å apart, and corrected them likewise. That changed their energies by +0.31 eV at +4, +0.26 eV at +3, +0.15 eV at +2, −0.05 eV at +1, −0.07 eV at 0, −0.01 eV at −1 and +0.08 eV at −2. In that cell they and the perfect crystal were last relaxed with four k-points in place of one, which by itself changed their energies by up to 0.06 eV, except that a state with a trapped or a widely spread carrier kept one, and takes that change from a state without it. DD-RSH-CAM wasn't run in that cell, and its energies at those charges are given the same changes. A still larger cell might move a level by up to as much again, either way. Any other charge takes the change of the nearest one that was repeated.", "As the Fermi level rises through the gap, the defect's charge goes from +4 to +2, then 0, then −2. (+4/+2) lies 0.55 eV above the valence-band top and 0.82 eV below the conduction-band bottom. It takes more than one electron at once (negative U), and there the charge +3 lies 0.25 eV higher. (+2/0) lies 0.71 eV above the valence-band top and 0.66 eV below the conduction-band bottom. It takes more than one electron at once (negative U), and there the charge +1 lies 0.22 eV higher. (0/−2) lies 1.00 eV above the valence-band top and 0.37 eV below the conduction-band bottom. It takes more than one electron at once (negative U), and there the charge −1 lies 0.34 eV higher.", "Counting from the valence-band top, the study from r²SCAN+rVV10's energies, in HSE06's gap of 1.4 eV, has (+4/+2) at 0.50 eV; (+2/0) at 0.69 eV; (0/−2) at 0.98 eV. That puts (+4/+2) 0.92 eV, (+2/0) 0.72 eV and (0/−2) 0.43 eV below HSE06's conduction-band bottom.", "At a charge of −2, it has 4 Sb at 2.66 to 3.18 Å, where Se had 2 Sb at 2.67 Å. At a charge of 0, it has 1 Se at 2.43 Å and 2 Sb at 2.61 to 2.77 Å, where Se had 2 Sb at 2.67 Å, and lies 0.8 Å off the site. At a charge of +2, it has 2 Se at 2.31 to 2.40 Å and 2 Sb at 2.59 to 2.74 Å, where Se had 2 Sb at 2.67 Å, and lies 0.6 Å off the site, and one Se atom has moved 1.3 Å towards the defect's site. At a charge of +4, it has 3 Se at 2.27 to 2.40 Å and 1 Sb at 2.60 Å, where Se had 2 Sb at 2.67 Å (of which 1 Sb is now 3.81 Å away), and lies 1.3 Å off the site, and one Se atom has moved 1.6 Å towards the defect's site.", "The defect's own relaxation in DD-RSH-CAM gained 0.04 eV at +4, 0.04 eV at +3, 0.04 eV at +2, 0.02 eV at +1, 0.02 eV at 0, 0.01 eV at −1 and 0.02 eV at −2.", "The following capture's numbers are only for information, and aren't settled, since one of its two states isn't counted as stable. At a charge of −1 the defect can capture an electron from the conduction-band bottom, which frees 0.71 eV. The atoms then move, by 6.2 amu^½ Å in mass-weighted distance, and give 0.55 eV to phonons, so the emission peaks at 0.16 eV. Of that relaxation, 0.13 eV is the correction for the cell's size, mostly for the ions' polarisation beyond it. The motion and its forces are only those within the cell. By the forces that set off that motion, the phonons' mean energy is 14 meV, and so the Huang–Rhys factor is 40. That makes the band 0.21 eV wide at half its height in the cold, and 0.40 eV at 300 K. The two states' parabolas cross 0.01 eV up, which is the classical barrier to capture without light. Any error in DD-RSH-CAM's gap passes into these energies. This capture is at the level (−1/−2), 0.66 eV above the valence-band top and 0.71 eV below the conduction-band bottom. That isn't among the levels above, since the state at a charge of −1 misses being stable by 0.34 eV where it comes nearest. In that state, with one unpaired electron and 38% of the atoms' spin on one Si, it has 3 Sb at 2.67 to 3.03 Å, where Se had 2 Sb at 2.67 Å."]}, "run_times": ["HSE06 single point, with a search for lower states, in our DFT code, 2 runs (60 atoms): 118 to 223 s each on 8 vCPUs (AMD EPYC).", "HSE06 relaxation, with a search for lower states, in our DFT code, 8 runs (60 atoms): 258 to 1,005 s each on 8 vCPUs (AMD EPYC, Intel Xeon).", "HSE06 band edges of the host in our DFT code (20 atoms): 21 s on 16 vCPUs (AMD EPYC).", "HSE06 relaxation of the host's own cell in our DFT code (20 atoms): 90 s on 8 vCPUs (AMD EPYC).", "HSE06 band edges of the host in our DFT code (20 atoms): 42 s on 8 vCPUs (Intel Xeon).", "DD-RSH-CAM single point, with a search for lower states, in our DFT code, 2 runs (60 atoms): 156 to 271 s each on 8 vCPUs (AMD EPYC, Intel Xeon).", "DD-RSH-CAM relaxation, with a search for lower states, in our DFT code, 8 runs (60 atoms): 269 to 3,343 s each on 8 vCPUs (AMD EPYC, Intel Xeon).", "DD-RSH-CAM band edges of the host in our DFT code (20 atoms): 33 s on 16 vCPUs (AMD EPYC).", "DD-RSH-CAM relaxation of the host's own cell in our DFT code (20 atoms): 147 s on 8 vCPUs (AMD EPYC).", "DD-RSH-CAM band edges of the host in our DFT code (20 atoms): 92 s on 8 vCPUs (AMD EPYC).", "HSE06 single point of a reference in our DFT code, 2 runs (2 to 3 atoms): 7 to 17 s each on 8 vCPUs (AMD EPYC).", "r²SCAN+rVV10 single point, with a search for lower states, in our DFT code, 5 runs (60 atoms): 76 to 188 s each on 8 vCPUs (AMD EPYC, Intel Xeon).", "r²SCAN+rVV10 single point of a reference in our DFT code, 2 runs (2 to 3 atoms): 3 s each on 8 vCPUs (AMD EPYC)."]}